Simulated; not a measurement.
{"formula": "La8CoCu2", "space_group": "C2/m", "property": "magnetic ground state among collinear orders", "method": {"name": "r²SCAN", "program": "dft", "known_error": "On metals of V to Ni other than oxides and halides in our tests, it told rightly whether a magnet has a net moment or is an antiferromagnet in 82 of 96, made strong magnets' net moments 14% too large on average, and gave moments to 13 of 22 that have no magnetic order. Its competing phases and elements may have used any of our builds. Put on one zero, their energies agreed within 0.13 meV per atom in nine of ten, but about one magnetic run in fifty ended in another state."}, "notes": ["The moments are spins alone, and a site's is that within a sphere whose radius is about 0.4 of its atom's shortest bond.", "A label such as La1 counts that element's sites, in the structure's order.", "The polarisation is averaged over about 0.1 eV.", "r²SCAN puts the magnetic metals Cr, Fe and Co too low in energy beside many of their compounds, so one that has been made can seem unstable, most of all where that element is among its competing phases."], "caution": "Some of these results are doubtful; see the notes after them.", "structure": {"cell": {"a": 19.156, "b": 3.936, "c": 9.131, "beta": 92.5}, "sites": [["La", "4i", 0.0932, 0, 0.5062], ["La", "4i", 0.1553, 0, 0.9905], ["La", "4i", 0.2681, 0, 0.6678], ["La", "4i", 0.4976, 0, 0.8038], ["Co", "2a", 0, 0, 0], ["Cu", "4i", 0.3392, 0, 0.2717]], "relaxed_in": "r²SCAN", "starting_structure": "a calculated one from the Alexandria database"}, "values": {"magnetic_order": "ferromagnetic", "kind_of_order_is_decided_in_this_method": false, "net_moment_μB_per_formula_unit": 1.11, "magnetisation_T": 0.038, "site_moments_μB": {"La1": 0.08, "La2": 0.09, "La3": -0.04, "Co": 0.1}, "spin_polarisation_at_fermi_level_percent": 10, "list_of_orders": [{"order": "parallel spins", "energy_meV_per_magnetic_atom": 0}, {"order": "no moments", "energy_meV_per_magnetic_atom": 10.4}]}, "ground_state": {"method": "r²SCAN", "program": "dft", "energy_above_hull_meV_per_atom": 53}, "notes_on_the_results": {"notes": ["By their coarse meshes of k-points, the list's energies can be several meV off.", "The magnetic order is undecided, since a rougher run with opposed spins, which are slight within the atomic spheres, ended near or below parallel spins and wasn't followed up. The values are for the lowest of the other states. DFT often gives a metal weak moments that the real one lacks, so this one's may not be real.", "No state is clearly lower than this one, of those found from 11 collinear starts. The list's distances and energies, per magnetic atom, are from rougher runs with fewer k-points, on the structure relaxed from parallel spins. With the two compared states relaxed and with the full k-points, the best other state lies 6.2 meV per magnetic atom higher. One rougher run, whose opposed spins are slight within the atomic spheres, ended 3.9 meV per magnetic atom above parallel spins, and isn't counted among the other states. So parallel spins may lead by less or not at all. The atoms that count as magnetic here are half of the La and all of the Co."]}}